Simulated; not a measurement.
{"formula": "SrCaLaBiO6", "space_group": "P-4n2", "property": "elastic stiffness", "method": {"name": "r²SCAN, from the stresses under small strains with the atoms relaxed, at 0 K", "program": "dft", "known_error": "In our tests of r²SCAN on semiconductors and insulators without moments, the bulk modulus was typically 6% from the measured one (167 crystals), and the shear modulus 4%, mostly too high (57)."}, "notes": ["The values leave out spin–orbit coupling.", "The remaining notes are on the crystal's structure and ground state.", "The gap in r²SCAN is typically 20 to 30% too narrow, by our tests."], "caution": "Some of these results are doubtful; see the notes after them.", "values": {"bulk_modulus_GPa": null, "shear_modulus_GPa": null, "young_modulus_GPa": null, "poisson_ratio": null, "elastically_stable": null, "elastic_constants_GPa": null, "density_g_per_cm3": 6.39}, "structure": {"cell": {"a": 5.896, "c": 8.542}, "sites": [["Sr", "2c", 0, 0.5, 0.25], ["Ca", "2a", 0, 0, 0], ["La", "2d", 0, 0.5, 0.75], ["Bi", "2b", 0, 0, 0.5], ["O", "4e", 0, 0, 0.2578], ["O", "8i", 0.1598, 0.3159, 0.5117]], "relaxed_in": "r²SCAN", "starting_structure": "a calculated one from the Alexandria database"}, "ground_state": {"method": "r²SCAN", "program": "dft", "energy_above_hull_meV_per_atom": 88, "magnetic_order": "none"}, "notes_on_the_results": {"notes": ["A strain of about 1% moves atoms by up to 0.76 Å, and that cell ends about 84 meV per atom below the relaxed crystal. So the crystal is unstable, or only a small barrier keeps it from a lower structure, and there are no reliable elastic constants. Atoms of the site O1, counting that element's sites in the structure's order, move furthest, one of them roughly along a, under the strain ε₂ = +1%, ε₅ = −1.5% (x along a and y in the plane of a and b).", "A linear fit to the stresses all the same gives, in GPa, C₁₁ = 196, C₁₂ = 100, C₁₃ = 76.2, C₃₃ = 277, C₄₄ = 73.0, C₆₆ = 66.0 (atoms relaxed under strains of about 1%, x along a and y in the plane of a and b). Hill's mean of those gives a bulk modulus of 130 GPa and a shear modulus of 68.6 GPa. These numbers may be far off, and don't count as results.", "That fit includes the lower structure's stress, so its numbers aren't this crystal's.", "The remaining notes are on the crystal's structure and ground state.", "The crystal lies 88 meV per atom above another structure of this formula, one from the Materials Project in space group Pc."]}, "run_times": {"this_property": ["r²SCAN relaxation in a fixed cell for the elastic constants, 4 runs (20 atoms, 64 k-points): from 29 s (5 steps) to 73 s (9 steps) on 16 vCPUs (Intel Xeon), summing to 3.2 min."]}}